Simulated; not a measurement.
{"formula": "LiInTe2", "space_group": "I-42d", "property": "relaxed structure and ground state", "method": {"name": "optB86b-vdW", "program": "VASP 6.6.1", "in_general": "The crystal is relaxed with density functional theory in VASP, a plane-wave PAW code, using optB86b-vdW, a nonlocal van der Waals functional, with spin. DFT starts from a learned potential's guess (PET-MAD or PET-OMat) where that lies near the starting structure, and from the starting structure too where the guess goes far. A few collinear magnetic orders are tried wherever a moment survives, and the relaxation keeps the starting symmetry unless such an order lowers it. All this is at 0 K, for perfectly ordered crystals, without zero-point energy, spin–orbit coupling or a Hubbard U. VASP gives the energies, forces and stresses, and our own optimiser moves the atoms and the cell, with the stress corrected for the finite cutoff.", "caveats": ["Spin–orbit coupling, which is left out, may narrow this gap. In our tests on 257 tellurides, pooled over methods from PBE and r²SCAN to hybrids and G₀W₀, it took 0.2 eV off the gap in the median, and up to 0.6."]}, "structure": {"cell": {"a": 6.484, "c": 12.7}, "sites": [["Li", "4a", 0, 0, 0], ["In", "4b", 0, 0, 0.5], ["Te", "8d", 0.2414, 0.25, 0.125]], "relaxed_in": "optB86b-vdW", "starting_structure": "a calculated one from the Materials Project", "before_relaxation": {"space_group": "I-42d", "cell": {"a": 6.487, "c": 12.648}, "sites": [["Li", "4a", 0, 0, 0], ["In", "4b", 0, 0, 0.5], ["Te", "8d", 0.2435, 0.25, 0.125]]}}, "values": {"volume_Å3_per_atom": 33.37, "density_g_per_cm3": 4.69, "formation_energy_eV_per_atom": -0.593, "band_gap_eV": 1.38, "least_direct_gap_eV": 1.38, "magnetic_order": "none"}, "notes_on_the_results": {"notes": ["Relaxed LiInTe₂: space group I-42d, 8 atoms in the primitive cell, 33.37 Å³ per atom, 4.69 g/cm³", "Neighbours: Li has 4 Te at 2.76 Å [LiTe₄ tetrahedron]. In has 4 Te at 2.82 Å [InTe₄ tetrahedron]. Te has 2 Li at 2.76 Å and 2 In at 2.82 Å.", "Formation energy: −0.593 eV per atom, from bcc Li (space group Im-3m), tetragonal In (space group I4/mmm) and trigonal Te (space group P3_121).", "Magnetism: no moments survive from a start with parallel spins.", "Band gap (optB86b-vdW): 1.38 eV, direct, at Γ. Spin–orbit coupling, which is left out, may narrow this gap. In our tests on 257 tellurides, pooled over methods from PBE and r²SCAN to hybrids and G₀W₀, it took 0.2 eV off the gap in the median, and up to 0.6."]}, "run_times": {"this_calculation": ["VASP, optB86b-vdW single point, 2 runs (8 atoms): 35 s (16 k-points, spin-polarised, light settings) and 72 s (75 k-points) on 16 vCPUs.", "The learned potential PET-OMat, finite-difference Hessian to precondition DFT's relaxation (8 atoms): 7 s on 4 vCPUs (Intel Xeon).", "VASP, optB86b-vdW relaxation (8 atoms, 16 k-points, 3 steps): 72 s on 16 vCPUs (AMD EPYC).", "VASP, optB86b-vdW single point with band energies (8 atoms, 32 k-points, bands at 42 k-points): 94 s on 16 vCPUs (AMD EPYC).", "Together these used 73 vCPU-minutes."]}}